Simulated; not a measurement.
{"property": "core-level binding energies and their shifts (XPS)", "molecule": "As(NMe2)3", "molecule_name": "tris(dimethylamino)arsine", "structure_from": "One conformer of a single free molecule, which r²SCAN+rVV10 in our DFT code relaxed from the learned potential OrbMol's. Some such vapours are largely dimers, and some of these compounds may never have been made.", "series": ["Core levels of compounds of As, as free molecules, changing the ligands", "Core levels of the compounds M(NMe2)3, as free molecules, changing the central atom M"], "definition": "A binding energy is the energy that takes one electron out of that atom's core shell, with the other electrons relaxed and the nuclei held, as in the main line of an X-ray photoelectron spectrum (XPS). It counts from the vacuum level. A shift is this line less the other, so that a positive one is a higher binding energy. Its initial-state part is the change in the depth of the shell's Kohn–Sham level without a hole, and its final-state part is the rest, which is negative where the hole is better screened. Satellites, multiplets and vibrations are left out.", "method": "Plane-wave PAW DFT in VASP 6.6.1, in r²SCAN, HSE06, RPBE and PBEsol, all on that one structure, with a cutoff of 450 eV, real-space projectors, Gaussian smearing of 0.05 eV and a cube 17 Å wide, with the Coulomb kernel cut off. The PAW files are As_GW, C, N_GW and H. Each energy is the difference of two self-consistent total energies, with and without the hole (ΔSCF). The hole is spherical and has no spin, and the rest of the core is frozen. The runs have no spin. The electron leaves the molecule. With a hole the bands' fillings are held, with few or no empty bands, so VASP's warnings of too few bands and of their order are expected. The energy is minimised until a step gains under 3 meV, or for at most 40 steps (twice, if those still gain over 30), in PBEsol from the ground state's orbitals, and then in each other functional from the last one's. That aims at the state which grows out of the ground state, though where the hole pulls an empty level down, electrons can drift into it. Charges are Bader's, from critic2, and count the hole's own. They're only a rough guide to a shift, since a hole makes its atom's basin swell, and the border between two atoms of one element moves easily.", "scale": "The calculation gives only differences, so each functional is made to match one measured line of each element, which no shift depends on: As 3d5/2 at 41.7 eV from the Fermi level in arsenic (as given by the X-Ray Data Booklet), with HSE06 made to match r²SCAN on AsH3 gas instead; C 1s at 290.84 eV in CH4 gas (as given by Wang and Chong, 2025); N 1s at 405.52 eV in NH3 gas (as given by Jana and Herbert, 2023). ", "known_errors": "Our lab check was on free molecules. r²SCAN missed 90 measured shifts between two gases or two atoms of one by 0.14 eV on average, or 7% of their mean size (HSE06 by 0.16 eV, RPBE by 0.21 eV and PBEsol by 0.17 eV), and by 0.8 at most, and had the right sign in 86 of the 86 of 0.2 eV or more. That met our own marks. It didn't cover all of this molecule's elements. The scale of As is set in a metallic crystal, and carries over to other materials less well. On such scales r²SCAN's binding energies of gases were off from measurements by -0.1 to +0.1 eV for Sn, -1.2 to -0.3 eV for Ti, -1.1 to -0.3 eV for Cr, +0.3 to +0.4 eV for Fe and +0.2 to +0.9 eV for Co (at most 0.3%), and no other element was tested. A distance between such a line and another element's has that error too, and shifts between like compounds should be surer. On the molecules by which we chose the PAW files, r²SCAN's shifts differed on average from those of all-electron PySCF, whose whole core relaxes, by 0.07 eV for As (3%; 3 molecules; 0.03 eV in the final-state part alone), 0.05 eV for C (1%; 10 molecules; 0.03 eV in the final-state part alone) and 0.04 eV for N (1%; 8 molecules; 0.02 eV in the final-state part alone). A line also depends on its structure: bonds 0.02 Å shorter moved one molecule's Hf 4f by 0.22 eV.", "lines": [{"line": "As 3d5/2", "atom": "As1", "which_is": "As bonded to 3 N", "atoms_like_it_with_itself": 1, "bond_lengths_ang": {"N": [1.85, 1.85, 1.88]}, "binding_energy_eV": {"r²SCAN": 48.11, "HSE06": 48.22, "RPBE": 48.0, "PBEsol": 48.01}, "shifts": [{"from": "free AsH3's As bonded to 3 H", "eV": {"r²SCAN": -0.84, "HSE06": -0.73, "RPBE": -0.92, "PBEsol": -0.89}, "initial-state_part_in_r²SCAN_eV": 0.27, "final-state_part_in_r²SCAN_eV": -1.11}], "in_r²SCAN": {"bader_charge_without_and_with_the_hole_e": [1.38, 1.33]}}, {"line": "C 1s", "atom": "C2", "which_is": "C bonded to 3 H and N", "atoms_like_it_with_itself": 6, "bond_lengths_ang": {"H": [1.09, 1.1, 1.1], "N": [1.45]}, "binding_energy_eV": {"r²SCAN": 290.9, "HSE06": 290.91, "RPBE": 290.81, "PBEsol": 290.88}, "shifts": [{"from": "free CH4's C bonded to 4 H", "eV": {"r²SCAN": 0.05, "HSE06": 0.07, "RPBE": -0.03, "PBEsol": 0.04}, "initial-state_part_in_r²SCAN_eV": 0.93, "final-state_part_in_r²SCAN_eV": -0.88}], "in_r²SCAN": {"bader_charge_without_and_with_the_hole_e": [0.43, -0.74], "range_of_the_like_atoms'_initial-state_shifts_from_this_one_eV": [-0.01, 0.14]}}, {"line": "N 1s", "atom": "N3", "which_is": "N bonded to 2 C and As", "atoms_like_it_with_itself": 3, "bond_lengths_ang": {"C": [1.45, 1.45], "As": [1.85]}, "binding_energy_eV": {"r²SCAN": 403.63, "HSE06": 403.68, "RPBE": 403.55, "PBEsol": 403.78}, "shifts": [{"from": "free NH3's N bonded to 3 H", "eV": {"r²SCAN": -1.89, "HSE06": -1.84, "RPBE": -1.97, "PBEsol": -1.74}, "initial-state_part_in_r²SCAN_eV": 0.29, "final-state_part_in_r²SCAN_eV": -2.18}], "in_r²SCAN": {"bader_charge_without_and_with_the_hole_e": [-1.25, -1.17], "range_of_the_like_atoms'_initial-state_shifts_from_this_one_eV": [0.0, 0.06]}}], "agreement_of_the_functionals": {"shifts_whose_sign_they_agree_on": 2, "shifts_whose_sign_they_disagree_on": 0, "other_shifts_within_0.1_eV_of_zero_in_one_or_more": 1, "their_mean_span": "0.17 eV, or 19% of the shifts' mean size"}, "structure": {"about": "In Å. The atoms with lines are numbered.", "atoms": ["As1 0.00 0.00 0.00", "C2 2.66 0.22 1.13", "N3 0.15 -1.84 -0.20", "C -0.76 -2.62 0.62", "C 1.41 -2.50 -0.44", "H -1.68 -2.07 0.79", "H -1.02 -3.55 0.10", "H -0.33 -2.89 1.60", "H 1.93 -2.78 0.50", "H 2.07 -1.85 -1.01", "H 1.25 -3.42 -1.01", "C 0.49 -0.13 -2.74", "N 1.06 0.38 -1.50", "C 1.38 1.79 -1.63", "H 1.24 -0.05 -3.54", "H 0.22 -1.18 -2.63", "H -0.40 0.43 -3.08", "H 0.51 2.41 -1.93", "H 1.77 2.18 -0.69", "H 2.15 1.91 -2.40", "N 1.27 0.60 1.21", "C 0.80 0.77 2.57", "H 2.95 0.07 0.10", "H 3.29 1.02 1.55", "H 2.88 -0.70 1.70", "H 1.34 1.58 3.06", "H -0.26 1.03 2.57", "H 0.93 -0.13 3.18"]}, "run_times": ["the ground state of a molecule in VASP, in PBEsol and then RPBE and then r²SCAN and then HSE06 (28 atoms): 226 s on 16 vCPUs (Intel Xeon).", "a core hole of a molecule in VASP, in PBEsol and then RPBE and then r²SCAN and then HSE06, 3 runs (28 atoms): 273 to 316 s each on 16 vCPUs (AMD EPYC, Intel Xeon)."]}